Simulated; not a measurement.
{"formula": "Sr4BiAsN", "space_group": "Cmcm", "property": "magnetic ground state among collinear orders", "method": {"name": "r²SCAN+rVV10", "program": "dft", "known_error": "On metals with no moment on V to Ni or in an f shell in our tests, it told rightly whether a magnet has a net moment or is an antiferromagnet in 4 of 7, gave moments to 7 of 18 that have no magnetic order, and made weak magnets' moments several times too large. Its competing phases and elements may have used any of our builds. Put on one zero, their energies agreed within 0.13 meV per atom in nine of ten, but about one magnetic run in fifty ended in another state."}, "notes": ["The moments are spins alone, and a site's is that within a sphere whose radius is about 0.4 of its atom's shortest bond.", "The values with spin–orbit coupling rest on a further run, with no atom moved and the spins started along c. All the others leave it out."], "caution": "Some of these results are doubtful; see the notes after them.", "structure": {"cell": {"a": 7.06, "b": 16.736, "c": 7.074}, "sites": [["Sr", "4c", 0, 0.0775, 0.25], ["Sr", "4c", 0, 0.4108, 0.25], ["Sr", "8d", 0.25, 0.25, 0], ["Bi", "4c", 0, 0.608, 0.25], ["As", "4c", 0, 0.8833, 0.25], ["N", "4c", 0, 0.2509, 0.25]], "relaxed_in": "r²SCAN+rVV10", "starting_structure": "a calculated one from the Alexandria database"}, "values": {"magnetic_order": "ferromagnetic", "kind_of_order_is_decided_in_this_method": false, "net_moment_μB_per_formula_unit": 0.41, "magnetisation_T": 0.023, "site_moments_μB": {"N": 0.36}, "spin_polarisation_at_fermi_level_percent": -25, "with_spin_orbit": {"sizes_of_spin_moments_μB": {"N": 0.26}, "net_spin_moment_μB_per_formula_unit": 0.25}, "without_it_on_the_same_k_points": {"sizes_of_spin_moments_μB": {"N": 0.33}, "net_spin_moment_μB_per_formula_unit": 0.34}, "list_of_orders": [{"order": "spins opposed in none of the N–N pairs at 5.01 Å and all at 9.04 Å", "energy_meV_per_magnetic_atom": -15.5}, {"order": "parallel spins", "energy_meV_per_magnetic_atom": -10.8}, {"order": "spins opposed in half of the N–N pairs at 5.01 Å and half at 9.04 Å (0.2 μB on N)", "energy_meV_per_magnetic_atom": -4.3}, {"order": "no moments", "energy_meV_per_magnetic_atom": 0}]}, "ground_state": {"method": "r²SCAN+rVV10", "program": "dft", "energy_above_hull_meV_per_atom": 106}, "notes_on_the_results": {"notes": ["By their coarse meshes of k-points, the list's energies can be several meV off.", "The polarisation is averaged over about 0.1 eV, and is negative since it favours the minority spin.", "The magnetic order is undecided, since the lowest states are too close to rank with confidence. One of them has opposed spins and no net moment, and the values are for another. DFT often gives a metal weak moments that the real one lacks, so this one's may not be real.", "This is the lowest state found from nine collinear starts. The list's distances and energies, per N, are from rougher runs with fewer k-points, on the structure relaxed from parallel spins. With the two compared states relaxed and with the full k-points, the best other state lies 0.4 meV per N higher."]}}